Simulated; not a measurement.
{"formula": "ZnCr2O4", "space_group": "Fd-3m", "property": "the optical frequencies, with the atoms that move in each", "method": {"name": "lattice dynamics at Γ, starting from the crystal as relaxed in r²SCANh", "program": "our DFT code", "run_in": "r²SCANh", "as_run": ["Our DFT code calculated the vibrations at Γ from displacements in r²SCANh, for the relaxed crystal, in its magnetic order and averaged over that order's domains. The force constants come from a coarser k-mesh than usual, on which soft polar vibrations come out too soft."], "in_general": "The harmonic frequencies at the zone centre of the primitive cell are calculated in the ground state's own method and magnetic order, for a metal or an insulator. They leave out the longitudinal shift, anharmonicity and the rest of the zone, so they can't show that a crystal is stable. Against 15 or more crystals' measurements, r²SCAN's and HSE06's highest frequency was typically 2 or 3% off, more if soft. Our DFT code gives the force constants, or VASP the forces on displaced atoms, from which our own scripts take them. The scripts impose the crystal's symmetry and the acoustic sum rule, and find the modes."}, "notes": ["Our DFT code calculated the vibrations at Γ from displacements in r²SCANh, for the relaxed crystal, in its magnetic order and averaged over that order's domains. The force constants come from a coarser k-mesh than usual, on which soft polar vibrations come out too soft."], "values": {"lowest_optical_vibration_at_Γ_in_cm⁻¹": 186, "highest_vibration_at_Γ_without_the_longitudinal_shift_in_cm⁻¹": 703}, "structure": {"origin_choice": 2, "cell": {"a": 8.304}, "sites": [["Zn", "8a", 0.125, 0.125, 0.125], ["Cr", "16d", 0.5, 0.5, 0.5], ["O", "32e", 0.2613, 0.2613, 0.2613]], "relaxed_in": "r²SCANh", "starting_structure": "a measured one from the Crystallography Open Database"}, "notes_on_the_results": {"notes": ["Optical vibrations at Γ in cm⁻¹, each with the element that has the largest share of its kinetic energy: 186 (×3, 95% Zn), 188 (×3, 57% Zn), 212 (×3, 79% Cr), 315 (×2, 98% Cr), 371 (×3, 71% Cr), 441 (×3, 100% O), 462 (×2, 100% O), 466 (94% Cr), 468 (×3, 79% O), 493 (×3, 67% O), 500 (×2, 98% O), 517 (×3, 96% O), 617 (×3, 77% O), 618 (×3, 99% O), 666 (94% O), 703 (100% O). In a polar crystal these are the transverse frequencies.", "Each element's frequency in cm⁻¹, if one of its atoms moved in every primitive cell, all in step, with the other atoms held, as a root mean square over sites and directions: Zn 210, Cr 353 and O 514. The root mean square of all the frequencies at Γ, with the three acoustic ones as zero, is 439 cm⁻¹."]}, "run_times": {"this_calculation": ["Our DFT code, r²SCANh finite-difference Γ-point phonons with their ground state (28 atoms, 18 k-points, spin-polarised): 31 min on 32 vCPUs (AMD EPYC)."]}}